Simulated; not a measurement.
{"formula": "Ba2IrPt3Ge4", "space_group": "P-4m2", "property": "magnetic moments under pressure", "method": {"name": "r²SCAN, from cells of slightly less and more volume with the shape and atoms relaxed, at 0 K", "program": "dft", "known_error": "In our tests of r²SCAN on three strongly magnetic metals, the net moment's fall with pressure was within 12% of the measured one in two of them, but three times too small in YFe₂, and in 29 crystals whose d ln m/d ln V was 1 or more, another meta-GGA found no magnetic order in half, and typically differed by a factor of two in the rest."}, "notes": ["The values leave out spin–orbit coupling."], "caution": "Some of these results are doubtful; see the notes after them.", "structure": {"cell": {"a": 4.415, "c": 10.602}, "sites": [["Ba", "2g", 0, 0.5, 0.2549], ["Ir", "1a", 0, 0, 0], ["Pt", "1b", 0.5, 0.5, 0], ["Pt", "2g", 0, 0.5, 0.6188], ["Ge", "1c", 0.5, 0.5, 0.5], ["Ge", "1d", 0, 0, 0.5], ["Ge", "2g", 0, 0.5, 0.8795]], "relaxed_in": "r²SCAN", "starting_structure": "a calculated one from the Alexandria database"}, "values": {"log_moment_slope_with_log_volume": null, "hydrostatic_bulk_modulus_GPa": 82.5}, "ground_state": {"method": "r²SCAN", "program": "dft", "energy_above_hull_meV_per_atom": 71, "magnetic_order": "antiferromagnetic", "kind_of_order_is_decided_in_this_method": false}, "notes_on_the_results": {"notes": ["With 2% less and more volume (steps of 0.02 in ln V), and the shape and atoms relaxed, in the same magnetic order, the pressure changes by +1.86 and −1.44 GPa, which is a bulk modulus of 82.5 GPa. Each 1% of volume changes a by 0.28% and c by 0.43%.", "The moments are too weak for a slope, at 0.026 μB per atom. From the squeezed cell to the stretched one, the integral of the spin density's size is 0.024, 0.026 and 0.028 μB per atom.", "In this method a strain lowers the structure's energy, so it is mechanically unstable, and these results are for it with its symmetry kept.", "The remaining notes are on the crystal's structure and ground state.", "The magnetic order is undecided, since the lowest states are too close to rank with confidence. Only some starts reach its moments, and DFT often gives such a metal moments that the real one lacks, so this one's may not be real.", "Spin–orbit coupling takes the ground state's largest spin moment from 0.23 to 0.16 μB."]}, "run_times": {"this_property": ["r²SCAN relaxation in a fixed cell, 7 runs (20 atoms, 243 k-points, spin-polarised): from 82 s (3 steps) to 6.8 min (5 steps) on 16 vCPUs, summing to 16 min."]}}